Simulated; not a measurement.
{"formula": "Y3Te2", "space_group": "R-3m", "property": "electric field gradients and quadrupole couplings", "method": {"name": "r²SCAN+rVV10", "program": "dft", "known_error": "In our tests on 74 crystals, none a known magnet or with a U, 83 quadrupole couplings lay typically 10% from the measured ones, but small ones can be far off, and in four salts with nearly degenerate d orbitals Fe's Mössbauer splittings were mostly 1.6 to 3 times too large."}, "notes": ["The gradients are for atoms at rest. Vzz is the tensor's principal value of largest size. A site's number counts its element's sites in the structure's order.", "Spin–orbit coupling is left out, which can move the gradients at and beside Te. In our tests it moved some heavy elements' by next to nothing, and Bi's in Bi₂Se₃ by over half.", "The gradients are those of the magnetic state, whose order, uneven filling of the orbitals or slight distortion can give a site a gradient or an asymmetry that the structure's symmetry forbids. Where it makes a site's atoms differ, the largest is given."], "caution": "Some of these results are doubtful; see the notes after them.", "structure": {"cell": {"a": 4.103, "c": 31.622}, "sites": [["Y", "3a", 0, 0, 0], ["Y", "6c", 0, 0, 0.2097], ["Te", "6c", 0, 0, 0.3938]], "relaxed_in": "r²SCAN+rVV10", "starting_structure": "a calculated one from the Alexandria database"}, "values": {"sites": {"Y1": {"Vzz_1e21_V_per_m2": -0.94, "asymmetry": 0.0}, "Y2": {"Vzz_1e21_V_per_m2": -1.09, "asymmetry": 0.0}, "Te": {"Vzz_1e21_V_per_m2": 5.38, "asymmetry": 0.0, "Vzz_axis": "along c"}}}, "ground_state": {"method": "r²SCAN+rVV10", "program": "dft", "energy_above_hull_meV_per_atom": 74, "magnetic_order": "antiferromagnetic", "kind_of_order_is_decided_in_this_method": false}, "notes_on_the_results": {"notes": ["By Löwdin's projections, Te's p orbital along the axis of Vzz holds 1.50 electrons, and the two across it 1.54 each on average. These counts move charge from anions to cations, so they compare only between sites with like neighbours, and to about 0.03 electron. In our tests an imbalance of under 0.2 electron followed the gradient poorly.", "At Y1 and Y2, a coarser mesh of k-points may change the gradient by up to a quarter, or by 0.04 × 10²¹ V/m² where it is small.", "The remaining notes are on the crystal's structure and ground state.", "The crystal lies 74 meV per atom above another structure of this formula, one from Alexandria in space group Pnma.", "The magnetic order is undecided, since the lowest states are too close to rank with confidence. DFT often gives a metal weak moments that the real one lacks, so this one's may not be real."]}, "run_times": {"this_property": ["r²SCAN+rVV10 single point with electric field gradients, 2 runs (10 atoms, spin-polarised): 19 s (625 k-points) and 48 s (1,323 k-points) on 16 vCPUs.", "r²SCAN+rVV10 single point (10 atoms, 361 k-points, spin-polarised): 18 s on 16 vCPUs (AMD EPYC).", "Together these used 23 vCPU-minutes."]}}